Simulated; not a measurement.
{"material": "amorphous Zr₅₃Hf₃₂Si₁₅ oxynitride with 38% N", "nominal_atomic_percent": {"Hf": 11.94, "N": 23.82, "O": 38.87, "Si": 5.6, "Zr": 19.77}, "how_its_cells_were_made": "The learned potential PET-MAD-S 1.6 cooled 6 melts of about 101 atoms (starting temperature 4200 to 4500 K) at 91 to 99 K/ps, with its pressure corrected to DFT's, to 45% of their starting temperature, and then to 300 K in a few ps. VASP, in r²SCAN+rVV10 without spin, then relaxed each glass's atoms and volume at 0 K. Springs kept the hot anions from pairing. So fast a quench leaves more disorder than a real glass has, and the composition may really crystallise or unmix.", "cell": "Number 6 of 6. One cell's values scatter about the glass's.", "atoms_in_the_cell": {"Hf": 12, "N": 24, "O": 40, "Si": 6, "Zr": 20}, "structure": {"method": "A learned potential's quench, last relaxed in r²SCAN+rVV10 by our DFT code.", "cubic_cell_side_angstrom": 10.804, "positions_angstrom": {"Hf": [[0.27, 2.34, 2.54], [2.84, 10.2, 10.33], [5.91, 7.4, 5.46], [2.02, 3.31, 10.26], [10.74, 10.63, 7.51], [0.94, 9.27, 4.44], [8.7, 4.77, 5.2], [7.97, 1.85, 7.54], [8.53, 8.04, 3.54], [2.68, 5.23, 7.77], [4.34, 2.49, 7.73], [2.58, 1.49, 5.11]], "N": [[0.82, 8.93, 6.6], [2.35, 3.12, 8.13], [7.84, 3.0, 9.31], [4.51, 5.97, 1.7], [8.09, 9.95, 2.72], [2.37, 5.31, 3.47], [8.39, 6.61, 1.86], [7.53, 3.96, 3.68], [4.65, 4.99, 8.11], [0.99, 4.93, 6.11], [9.06, 3.45, 1.44], [0.87, 1.12, 6.35], [3.62, 7.97, 10.57], [4.22, 9.89, 8.82], [2.46, 8.16, 2.79], [0.0, 3.87, 9.17], [9.58, 1.34, 3.47], [9.34, 5.97, 10.28], [10.58, 8.76, 2.61], [6.78, 5.2, 5.78], [6.27, 6.31, 9.87], [0.63, 6.49, 8.42], [2.67, 5.23, 9.95], [6.81, 1.31, 4.98]], "O": [[7.1, 9.13, 5.11], [10.49, 4.62, 3.62], [6.68, 9.02, 9.08], [6.28, 3.1, 7.13], [4.27, 1.32, 3.97], [6.24, 0.83, 8.1], [5.9, 0.26, 10.51], [1.57, 10.25, 8.74], [6.25, 4.04, 0.84], [3.32, 3.47, 1.5], [5.84, 1.59, 1.92], [0.9, 6.65, 1.1], [9.03, 9.15, 10.69], [2.68, 1.38, 0.03], [9.27, 6.71, 5.04], [9.14, 3.12, 6.37], [1.85, 0.99, 2.95], [3.83, 0.76, 6.69], [4.69, 2.91, 9.79], [1.43, 2.99, 4.26], [8.1, 1.05, 0.74], [10.77, 1.16, 0.79], [9.77, 9.26, 4.9], [0.68, 3.68, 0.94], [2.7, 10.14, 5.02], [6.66, 7.04, 3.62], [9.97, 1.46, 8.57], [4.79, 9.0, 6.31], [5.26, 9.6, 3.24], [4.91, 4.2, 3.46], [1.25, 9.07, 0.4], [3.07, 7.45, 7.9], [4.05, 6.97, 4.75], [3.88, 3.16, 5.85], [1.32, 7.27, 4.83], [9.14, 5.6, 7.54], [6.27, 8.43, 0.99], [8.79, 0.1, 6.83], [6.37, 7.09, 7.37], [3.97, 10.3, 1.27]], "Si": [[10.13, 5.44, 8.9], [1.14, 4.59, 4.44], [1.08, 8.15, 1.77], [5.82, 10.38, 9.05], [2.67, 6.92, 3.96], [3.68, 4.72, 2.53]], "Zr": [[5.01, 7.75, 8.77], [0.38, 2.98, 7.25], [6.41, 10.34, 1.64], [4.36, 8.07, 1.67], [4.79, 5.02, 10.45], [7.89, 7.46, 10.7], [8.48, 0.03, 4.79], [5.86, 3.33, 5.04], [3.66, 1.37, 1.98], [1.81, 7.11, 10.03], [9.64, 2.57, 10.42], [6.46, 2.28, 10.61], [9.68, 10.29, 1.32], [7.92, 2.23, 2.62], [6.75, 5.12, 7.88], [2.89, 9.55, 7.11], [0.03, 6.99, 6.49], [5.29, 10.54, 4.99], [6.64, 5.37, 2.41], [9.95, 5.35, 1.37]]}}, "density": {"method": "The volume that VASP's r²SCAN+rVV10 gave after the learned potential's quench.", "known_error": "It was 4% from the measured density (root mean square) in 45 oxide glasses and dense films.", "g_per_cm3": 6.73}, "thermal_conductivity": {"method": "Calculated by the harmonic theory of Allen and Feldman, in r²SCAN+rVV10 without spin, by our plane-wave PAW DFT code. That relaxed the cell's atoms again at its volume, to 0.003 eV/Å, and found its force constants by perturbation theory, at 500 eV and Γ. They were interpolated to 4×4×4 wavevectors, with the long-ranged forces of the Born charges. A mode's diffusivity sums its couplings to the others by the heat flux, and we gave that sum's delta function a Gaussian's standard deviation of 1.2 meV, which is four spacings of the lower half of the modes. The modes have Bose–Einstein statistics, and the structure is frozen at every temperature. Anharmonicity, the long free paths of sound waves, any electrons' heat and a film's interfaces are left out.", "known_error": "It usually reads low, and it failed its check on films. For about 55 bulk oxide glasses at room temperature, it gave a median 0.8 of the measured value, and 0.65 to 1.1 for eight in ten. About a quarter of those were measured as diffusivities, which we multiplied by our own heat capacities. For 19 oxide and nitride films the median was 0.8 too, but that range was 0.5 to 1.6, and it predicted the changes between one laboratory's films no better than assuming none. In–Zn and In–Ga–Zn oxides read 0.45 to 0.75, and no oxide of Hf or Zr could be checked. Other temperatures are nearly unchecked, and the cold values can be much lower still, as Si₃N₄'s was at 100 K.", "at_300_k_w_per_m_k": 0.916, "along_x_y_and_z_at_300_k_w_per_m_k": [0.918, 0.904, 0.928], "by_temperature_w_per_m_k": {"100 K": 0.445, "150 K": 0.623, "200 K": 0.755, "250 K": 0.849, "300 K": 0.916, "400 K": 1.0, "500 K": 1.05, "600 K": 1.08}}, "dielectric_response": {"method": "Perturbation theory in r²SCAN+rVV10 by our DFT code, on a shifted 2×2×2 mesh, with the ions' part from the harmonic modes at Γ. One soft mode can dominate that part in a cell.", "known_error": "These weren't themselves checked against measurements. In 356 oxide cells both constants were a median 2% above those of a method in VASP, whose static constant erred by about 25% against measured oxides. That one was 1.6 to 1.8 times too high for five of nine films with much La or Zr, and only 0.4 to 0.6 of the four highest measured constants, those of Nb₂O₅, SrTa₂O₆, LaLuO₃ and a bismuth borate.", "electronic_dielectric_constant": 5.58, "static_dielectric_constant": 30.3, "mean_born_charges_e": {"Hf": 5.0, "N": -3.19, "O": -2.64, "Si": 3.5, "Zr": 5.05}}, "run_times": ["r²SCAN+rVV10 relaxation, perturbation theory with a field and Allen–Feldman sums in our DFT code (102 atoms): 616 s on 16 vCPUs (AMD EPYC)."]}